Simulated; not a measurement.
{"material": "amorphous Er₀.₆La₀.₄O₁.₅ on 4H-SiC", "family": "amorphous insulators on GaN and silicon carbide", "design": {"channel": "4H-SiC", "host": "Er", "guest": "La", "share": 0.4, "nitrogen": 0}, "what": "one cell of amorphous Er₀.₆La₀.₄O₁.₅", "formula": "Er23La15O57", "method": "Quenched from the melt with the learned potential PET-MAD, which also gave the vibrations, and relaxed with its cell in r²SCAN (our DFT code). The gap with vibrations is from one snapshot, so its difference from the gap at rest is noisy. A gap is at Γ. It passes over one filled level for every 20 anions, and up to as many empty ones that are spread over fewer than ten atoms. The optical permittivity is from r²SCAN in VASP.", "check_against_measurements": {"summary": "Barriers for holes were compared with 18 photoemission values from three groups, mostly of simple oxides on GaN. A change of insulator within one group's values was 0.63 eV off, against 1.03 eV for predicting no change, but among the metal oxides alone it was hardly better than predicting no change. Barriers for electrons failed the same check (1.6 eV off, no better than no change), and oxynitrides, the interface's own dipole and the other properties are unchecked.", "properties": {"barrier for holes": {"bar": "missed, with an error in a change of 0.63 eV, where 0.5 was allowed and predicting no change gives 1.03", "least_change_taken_as_resolved": "0.65 eV"}}, "failed": {"barrier for electrons": "an error in a change of 1.63 eV, against a bar of 0.50 and 1.60 for predicting no change"}}, "known_limit": "Against 12 measured cases on GaN and SiC, ten of this method's conduction edges were within about 0.8 eV, as often high as low. MgO's was about 3 eV too low, and that of an oxide of Al and Ti 1.5 eV too high. So a change in the barrier for electrons between insulators was no better than predicting none. Where our DFT code holds a lanthanide's 4f shell in the core, it uses pslibrary's PAW files with an added f projector. That projector was set by agreement with VASP, so a repeat in VASP isn't wholly independent.", "caveats": ["The learned potential treated Er as Y. DFT has Er with its 4f shell in the core, so the edges leave out any 4f levels.", "By our own rule, a cell is partly crystallised if its cations' strongest Bragg peak is over half a perfect crystal's. Glassy ones have 0.15 to 0.4 of it, and some lie between.", "The hybrid's gaps of these glasses can miss those of real films by about 2 eV either way. Silica's is 9.9 eV against a measured 8.9 (Afanas'ev and Stesmans, 2000), and MgO's barriers on GaN are 2.3 eV for holes and 0.1 for electrons, against a measured 1.2 and 2.8 (Supardan and colleagues, 2019)."], "quench_ps": 13.8, "partly_crystallised": false, "density_g_cm3": 7.604, "optical_permittivity_zz": 3.974, "gap_ev": {"r2scan": 3.525, "hse06": 4.514, "dielectric_dependent_pbe0": 5.266, "dielectric_dependent_pbe0_with_vibrations": 5.054}, "cations": {"Er": {"anions_around": 5.87, "median_bond_angstrom": 2.233}, "La": {"anions_around": 6.8, "median_bond_angstrom": 2.493}}, "largest_force_left_ev_angstrom": 0.029, "structure_from_learned_potential": {"lattice_angstrom": [[11.543, 0.0, 0.0], [0.0, 11.543, 0.0], [0.0, 0.0, 11.543]], "sites_fractional": [["La", 0.3933, 0.3175, 0.009], ["Er", 0.0391, 0.5103, 0.48], ["O", 0.0056, 0.3343, 0.1875], ["Er", 0.5613, 0.7222, 0.5174], ["O", 0.201, 0.4246, 0.3968], ["O", 0.888, 0.8162, 0.7798], ["O", 0.9485, 0.0648, 0.5437], ["Er", 0.972, 0.2184, 0.0176], ["O", 0.7476, 0.2969, 0.2682], ["La", 0.9204, 0.9526, 0.1704], ["O", 0.5368, 0.197, 0.8872], ["O", 0.4947, 0.7106, 0.0548], ["Er", 0.4448, 0.0266, 0.9618], ["O", 0.3336, 0.9389, 0.0895], ["O", 0.7463, 0.6187, 0.1935], ["O", 0.7293, 0.5226, 0.7658], ["O", 0.2459, 0.3763, 0.6429], ["O", 0.4471, 0.8757, 0.5573], ["O", 0.0786, 0.8169, 0.1058], ["La", 0.5373, 0.5244, 0.7994], ["Er", 0.1277, 0.7537, 0.2703], ["O", 0.169, 0.615, 0.6285], ["Er", 0.0893, 0.9667, 0.4666], ["O", 0.698, 0.5921, 0.5182], ["Er", 0.1839, 0.2522, 0.5036], ["O", 0.7712, 0.2298, 0.5661], ["La", 0.1734, 0.4571, 0.193], ["O", 0.268, 0.2453, 0.1686], ["O", 0.2275, 0.9043, 0.3411], ["La", 0.8258, 0.6945, 0.3821], ["Er", 0.6573, 0.1018, 0.2467], ["La", 0.3154, 0.7713, 0.6742], ["La", 0.2883, 0.7435, 0.0142], ["Er", 0.8658, 0.4395, 0.8581], ["O", 0.3723, 0.2406, 0.4763], ["O", 0.6203, 0.9341, 0.9179], ["O", 0.0125, 0.328, 0.5401], ["Er", 0.563, 0.9214, 0.7327], ["O", 0.8669, 0.4615, 0.3969], ["O", 0.835, 0.3802, 0.0288], ["O", 0.6114, 0.0845, 0.428], ["Er", 0.8225, 0.976, 0.8726], ["Er", 0.6591, 0.8032, 0.0531], ["La", 0.5344, 0.557, 0.1921], ["O", 0.9783, 0.8493, 0.356], ["O", 0.0299, 0.3352, 0.8551], ["O", 0.4943, 0.0956, 0.6666], ["Er", 0.769, 0.0152, 0.5127], ["O", 0.3781, 0.4387, 0.1692], ["O", 0.4311, 0.6169, 0.6201], ["O", 0.9327, 0.6604, 0.5524], ["O", 0.0524, 0.084, 0.1217], ["O", 0.1543, 0.8857, 0.6268], ["La", 0.3621, 0.2389, 0.7308], ["Er", 0.646, 0.2099, 0.7133], ["La", 0.1614, 0.4845, 0.8022], ["O", 0.8097, 0.1115, 0.0461], ["O", 0.2934, 0.6922, 0.2048], ["O", 0.1461, 0.7992, 0.8493], ["O", 0.7285, 0.026, 0.7103], ["O", 0.9959, 0.0687, 0.8537], ["Er", 0.1733, 0.0061, 0.8048], ["La", 0.9267, 0.2296, 0.3631], ["Er", 0.0388, 0.7447, 0.6838], ["Er", 0.2213, 0.0678, 0.2087], ["La", 0.688, 0.3952, 0.4744], ["O", 0.9746, 0.5937, 0.8118], ["O", 0.1878, 0.1292, 0.6558], ["O", 0.0361, 0.5886, 0.2987], ["O", 0.7888, 0.2605, 0.8284], ["O", 0.1451, 0.5853, 0.0028], ["O", 0.8283, 0.0584, 0.3227], ["O", 0.5164, 0.4202, 0.3683], ["O", 0.6023, 0.7368, 0.7251], ["Er", 0.419, 0.2702, 0.284], ["Er", 0.8499, 0.4518, 0.2043], ["Er", 0.7781, 0.6824, 0.6809], ["La", 0.3716, 0.4655, 0.5109], ["O", 0.2948, 0.1302, 0.8964], ["O", 0.4061, 0.0716, 0.2971], ["O", 0.1199, 0.1298, 0.371], ["O", 0.7276, 0.8278, 0.5181], ["O", 0.5221, 0.7006, 0.3378], ["O", 0.5378, 0.2085, 0.1342], ["Er", 0.0011, 0.729, 0.9548], ["Er", 0.4401, 0.0596, 0.4869], ["O", 0.3521, 0.433, 0.8526], ["Er", 0.6784, 0.2661, 0.0057], ["O", 0.3812, 0.9044, 0.8228], ["La", 0.4246, 0.8569, 0.2599], ["La", 0.9507, 0.2009, 0.6912], ["O", 0.5714, 0.43, 0.9918], ["O", 0.5345, 0.3669, 0.6603], ["O", 0.8451, 0.8384, 0.0147], ["O", 0.6199, 0.923, 0.1852]]}, "structure_after_r2scan": {"lattice_angstrom": [[11.748, -0.057, 0.178], [-0.057, 11.22, 0.042], [0.178, 0.042, 11.339]], "sites_fractional": [["La", 0.4015, 0.3115, 0.0086], ["Er", 0.032, 0.5125, 0.4732], ["O", 0.0065, 0.3412, 0.1769], ["Er", 0.562, 0.718, 0.5203], ["O", 0.1892, 0.4296, 0.39], ["O", 0.8844, 0.8172, 0.7732], ["O", 0.9444, 0.0595, 0.541], ["Er", 0.9646, 0.224, 0.0168], ["O", 0.7519, 0.3054, 0.2519], ["La", 0.9204, 0.9559, 0.1665], ["O", 0.5444, 0.1921, 0.9007], ["O", 0.4955, 0.7216, 0.0857], ["Er", 0.4428, 0.0177, 0.953], ["O", 0.3334, 0.9383, 0.0893], ["O", 0.7436, 0.6277, 0.1973], ["O", 0.736, 0.5262, 0.7666], ["O", 0.2569, 0.3881, 0.6325], ["O", 0.4551, 0.876, 0.5542], ["O", 0.082, 0.8238, 0.0998], ["La", 0.5409, 0.5245, 0.7912], ["Er", 0.1184, 0.7534, 0.264], ["O", 0.1646, 0.623, 0.6134], ["Er", 0.0859, 0.9675, 0.4637], ["O", 0.6977, 0.5904, 0.5119], ["Er", 0.185, 0.2589, 0.5068], ["O", 0.7727, 0.2265, 0.5746], ["La", 0.1771, 0.4615, 0.1817], ["O", 0.2779, 0.2333, 0.1643], ["O", 0.2187, 0.8958, 0.3382], ["La", 0.8253, 0.7049, 0.379], ["Er", 0.6697, 0.1065, 0.2429], ["La", 0.3098, 0.7788, 0.6665], ["La", 0.2897, 0.7431, 0.0087], ["Er", 0.8686, 0.4426, 0.8536], ["O", 0.3691, 0.2339, 0.4837], ["O", 0.6239, 0.9251, 0.9226], ["O", 0.0181, 0.334, 0.5481], ["Er", 0.5695, 0.9119, 0.7364], ["O", 0.8721, 0.4455, 0.3979], ["O", 0.8362, 0.3955, 0.0279], ["O", 0.6165, 0.1097, 0.4259], ["Er", 0.8183, 0.969, 0.8735], ["Er", 0.6635, 0.8006, 0.0686], ["La", 0.5414, 0.5426, 0.1939], ["O", 0.9772, 0.8544, 0.3517], ["O", 0.0265, 0.3354, 0.8539], ["O", 0.4998, 0.0889, 0.6761], ["Er", 0.7674, 0.0262, 0.5124], ["O", 0.3783, 0.4341, 0.1768], ["O", 0.4276, 0.6165, 0.6243], ["O", 0.9319, 0.6644, 0.5488], ["O", 0.0512, 0.0957, 0.1273], ["O", 0.1499, 0.896, 0.6268], ["La", 0.3672, 0.2455, 0.7197], ["Er", 0.6489, 0.2041, 0.728], ["La", 0.1625, 0.4828, 0.7931], ["O", 0.8056, 0.1157, 0.0588], ["O", 0.2741, 0.6787, 0.1999], ["O", 0.1442, 0.8045, 0.8445], ["O", 0.7287, 0.0211, 0.7136], ["O", 0.9886, 0.066, 0.8638], ["Er", 0.1592, 0.0142, 0.8057], ["La", 0.9392, 0.2329, 0.3552], ["Er", 0.036, 0.7471, 0.6804], ["Er", 0.2187, 0.0606, 0.2069], ["La", 0.6848, 0.3821, 0.4704], ["O", 0.9817, 0.5962, 0.8087], ["O", 0.17, 0.1434, 0.6643], ["O", 0.0185, 0.5897, 0.2867], ["O", 0.7885, 0.2599, 0.8385], ["O", 0.1433, 0.5881, 0.9967], ["O", 0.8303, 0.0642, 0.3251], ["O", 0.5162, 0.4077, 0.368], ["O", 0.6064, 0.7285, 0.7184], ["Er", 0.4181, 0.258, 0.286], ["Er", 0.8591, 0.4629, 0.2038], ["Er", 0.7796, 0.6844, 0.6737], ["La", 0.363, 0.4925, 0.48], ["O", 0.2994, 0.1173, 0.8848], ["O", 0.4001, 0.0588, 0.3071], ["O", 0.1264, 0.1326, 0.373], ["O", 0.7218, 0.8341, 0.5139], ["O", 0.4761, 0.6691, 0.3637], ["O", 0.5445, 0.2139, 0.147], ["Er", 0.0068, 0.7284, 0.9538], ["Er", 0.4546, 0.062, 0.4894], ["O", 0.3505, 0.4336, 0.8547], ["Er", 0.6827, 0.2762, 0.0165], ["O", 0.3974, 0.8763, 0.8313], ["La", 0.4174, 0.8437, 0.2634], ["La", 0.9477, 0.1987, 0.6913], ["O", 0.5733, 0.436, 0.9955], ["O", 0.5487, 0.3575, 0.6675], ["O", 0.8468, 0.8321, 0.0151], ["O", 0.6327, 0.9164, 0.2058]]}, "run_times": ["r²SCAN and HSE06 on the channel's crystal in our DFT code (8 atoms): 8 s on 16 vCPUs (Intel Xeon).", "melt, quench and vibrations of the glass with PET-MAD, 6 runs (95 atoms): 1,516 to 1,742 s each on 4 vCPUs (AMD EPYC).", "r²SCAN relaxation of the glass in our DFT code, 6 runs (95 atoms): 236 to 958 s each on 16 vCPUs (Intel Xeon).", "levels of the glass in our DFT code, once with HSE06 and twice with dielectric-dependent PBE0, 6 runs (95 atoms): 348 to 632 s each on 16 vCPUs (Intel Xeon).", "melt and quench of the insulator on the channel with PET-MAD, 10 runs (270 atoms): 1,039 to 1,604 s each on 16 vCPUs (AMD EPYC).", "r²SCAN relaxation of the stack in our DFT code, 10 runs (366 atoms): 341 to 584 s each on 16 vCPUs (Intel Xeon)."]}